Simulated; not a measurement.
{"formula": "Y4Mg5Ni2", "space_group": "P2/m", "property": "optical response and colour of a metal", "method": {"name": "r²SCAN", "program": "dft", "known_error": "In our tests on 21 metals, its reflectance near 633 nm missed the measured one by 4 percentage points in the median, but by 19 to 28 in copper, TiN and AuAl₂, and in an earlier test by 38 in VN."}, "notes": ["The spectrum is that of independent particles, without local fields or spin–orbit coupling. The free electrons' damping isn't calculated, but taken as 0.1 eV. The transitions between bands are smeared by 0.1 eV, and their lifetimes, which would smooth peaks and dips, are left out.", "A reflectance is a flat surface's at normal incidence, and the colour is that of its mirror reflection in daylight. They and ε are means over polarisations. The film is free-standing and has that mean ε, and the sunlight is AM1.5G. The sphere is far smaller than the wavelength, and a value for a range is a mean over photon energy.", "The lowest plasmon is taken as the first energy at which ε₁ rises through zero with an ε₂ under 2, or under 5 if that zero is sharp. The strongest peak of energy loss can lie far higher. Over 8 eV ε₁ often grazes zero, so the plasmon can be many eV wide, and another zero could have counted. Its energy hasn't been tested against measurement."], "values": {"unscreened_plasma_energy_of_free_electrons_eV": 3.2, "least_unscreened_plasma_energy_over_polarisations_eV": 2.97, "polarisation_of_plasmon_and_onset": "in the direction in which the crystal conducts best", "lowest_plasmon_eV": 12.18, "interband_onset_eV": null, "reflectance_percent": {"450 nm": 52, "550 nm": 55, "633 nm": 60, "650 nm": 62}, "permittivity_at_633_nm": {"ε1": -6.9, "ε2": 12}, "interband_ε2": {"0.5 eV": 90, "0.75 eV": 59, "1 eV": 35, "1.25 eV": 22, "1.5 eV": 17, "2 eV": 12, "3 eV": 9.5, "5 eV": 4.2}, "plasmonic_quality_−ε1/ε2_at_633_nm": 0.58, "colour_CIELAB": {"L*": 79, "a*": 4, "b*": 3, "C*": 5}, "sunlight_absorbed_by_an_opaque_piece_percent": 35, "daylight_through_a_10_nm_film_percent": 36, "width_of_hyperbolic_range_eV": 0.0, "absorption_of_a_small_sphere_in_water_um2_per_um3": {"400 to 700 nm": 24, "700 to 1350 nm": 5.6}, "mean_interband_ε2_from_800_to_2500_nm": 41}, "structure": {"cell": {"a": 7.91, "b": 3.534, "c": 9.637, "beta": 93.28}, "sites": [["Y", "2m", 0.2936, 0, 0.5504], ["Y", "2m", 0.3367, 0, 0.1609], ["Mg", "1b", 0, 0.5, 0], ["Mg", "2n", 0.046, 0.5, 0.3264], ["Mg", "2n", 0.3164, 0.5, 0.8491], ["Ni", "2n", 0.4397, 0.5, 0.3652]], "relaxed_in": "r²SCAN", "starting_structure": "a calculated one from the Alexandria database"}, "ground_state": {"method": "r²SCAN", "program": "dft", "energy_above_hull_meV_per_atom": 44, "magnetic_order": "none"}, "notes_on_the_results": {"notes": ["The free electrons' plasma energy is 3.20 eV (3.5 along b, 3.1 at 41° from a and 3.0 at 38° from c). The plasmon is given for light polarised in the direction in which the crystal conducts best. With the transitions between bands, the lowest plasmon lies at 12.18 eV, where that polarisation's ε₁ rises through zero and ε₂, with the free electrons' part, is 0.32.", "For light polarised in the direction in which the crystal conducts best, the ε₂ of the transitions between bands is already over 1 at 0.3 eV, the lowest energy that is looked at, so no onset is given. A clear window, in which it stays under 1 just above the plasmon, is looked for only where the plasmon lies under 5 eV.", "At 633 nm, by axis, ε is −8.8 + 11i at 5° from a, −7.9 + 12i along b and −3.9 + 13i nearly perpendicular to the ab plane. Depending on the polarisation, the reflectance runs from 54 to 65%, a contrast of 11 points.", "The absorption of a small sphere of it in water has no strong, clear peak between 0.5 and 5 eV, but rises to 123 μm² per μm³ by 5 eV. The sphere's plasmon needs ε₁ near −3.5 and a small ε₂."]}, "run_times": {"this_property": ["r²SCAN single point with independent-particle optics (11 atoms, 216 k-points, 105 empty bands, k·p interpolation between the k-points): 25 min on 16 vCPUs (AMD EPYC)."]}}